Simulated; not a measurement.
{"subject": "Segregation of Ti to the coincidence interface of Cu(111) with W(110)", "series": ["Guests at the coincidence interface of Cu(111) with W(110), in which the guest changes", "Ti at the interfaces of Cu (fcc), in which the other material or the faces that meet changes"], "method": "Plane-wave PAW r²SCAN, at a cutoff of 450 eV, with no spin–orbit coupling, zero-point energy or entropy. The periodic cell has 184 sites and one guest for every 1.11 nm² of the interface, 8.8 Å from its images. Its size is fixed, and its second interface, whose atoms are held, is 12.6 Å away across the Cu. The learned potential PET-MAD proposed forms at the interface from 25 starts. r²SCAN relaxed 7 of those forms, mostly the likeliest to be lowest. The perfect crystal, in a cell of 108 sites, was searched likewise. The starts had the guest both on sites and in holes, and an atom that it replaces goes to the perfect crystal. A guest beside a vacancy wasn't tried, and a large one may lie lower there. Nor was it tried on the sites of the W or inside that, where it may lie lower. Relaxations ran to 0.015 eV/Å, looser than the program's default, on 3 k-points with a Gaussian smearing of 0.25 eV. Each energy is a single point on 24 k-points, at a smearing of 0.15 eV, with a search for lower electronic states, extrapolated to no smearing. In those the program solves a few k-points and interpolates to the rest, which isn't its default, and the search's trials take a coarser mesh. The other cells' meshes are about as dense. The other methods are such single points on r²SCAN's lowest structures, scaled to their own volume of Cu: PBEsol (360 eV, lengths × 0.9964) and RPBE (360 eV, lengths × 1.0269). Neighbours are an element's atoms up to 1.25 times as far as its nearest. A segregation energy is a form's energy less that of the guest's lowest form in the perfect crystal, so a negative one means that the interface binds it. Whether the guest would dissolve or precipitate isn't tested.", "known_errors": "In our tests on 6 cases at interfaces, twice the area moved the lowest segregation energy by 0.04 eV on average (8% of the mean size, and at most 0.11 eV), and the change in the work of separation by 0.07 eV on average (8% of the mean size, and at most 0.18 eV). Harder searches on other potentials found a form over 0.05 eV lower, in the bulk or at the interface, in none of 20 random cases, and on the faces in 4 of 20. None of those tests had a compound wire or SiO2. ", "lab_check": "Too few measurements could be compared to pass or fail our segregation energies at interfaces. Against the only one, a loosely measured enthalpy at Al's interface with Al₂O₃, r²SCAN bound the guest too weakly, by 57% of the measured size.", "clean_interface": {"method": "r²SCAN", "surface_cells_of_wire_and_partner": [10, 8], "angle_between_their_shortest_lattice_vectors_deg": 5.3, "wire_strain_percent": 0, "partner_principal_strains_percent": [-0.3, -2.3], "wire_thickness_A": 12.6, "partner_thickness_A": 9.0, "wire_atoms_in_a_full_layer": 20, "wire_atoms_added_at_the_interface": 0, "wires_outer_layers": [{"atoms": 20, "spacing_from_the_partners_first_layer_A": 2.25}], "pairs_across_the_interface": {"Cu-W": {"shortest_A": 2.62, "within_3.53_A": {"pairs_per_nm2": 57.8, "mean_A": 2.87}}}, "work_of_separation_J_m2": 3.78, "work_of_parting_one_layer_within_the_wire_J_m2": 3.18, "found_by": "learned potentials' searches over translations and the number of the wire's atoms, with the lowest forms relaxed in r²SCAN. The orientation and termination were chosen, and the interface was kept sharp."}, "in_the_perfect_crystal": [{"form": "in place of Cu", "r²SCAN": {"site_without_the_guest": {"neighbours": "12 Cu at a mean 2.53 Å", "Voronoi_volume_A3": 11.4}, "guest_to_neighbours_A": {"Cu": [2.57, 2.57, 2.57, 2.57, 2.57, 2.57, 2.57, 2.57, 2.57, 2.57, 2.57, 2.57]}, "guest_Voronoi_volume_A3": 12.0, "largest_move_of_the_host_A": 0.04, "guest_Bader_charge_e": 1.39, "guest_Hirshfeld_moment_muB": 0.0}, "PBEsol": {"guest_Hirshfeld_moment_muB": 0.0}, "RPBE": {"guest_Hirshfeld_moment_muB": 0.0}}], "at_the_interface": [{"form": "in place of Cu, 1.1 Å from the plane (the roomiest site)", "such_places_per_nm2": 3.61, "r²SCAN": {"site_without_the_guest": {"neighbours": "9 Cu at a mean 2.55 Å and 3 W at a mean 2.78 Å", "Voronoi_volume_A3": 12.4}, "guest_to_neighbours_A": {"Cu": [2.5, 2.55, 2.57, 2.6, 2.61, 2.62, 2.66, 2.68, 2.69], "W": [2.67, 2.8, 2.92]}, "guest_Voronoi_volume_A3": 13.2, "largest_move_of_the_host_A": 0.12, "guest_Bader_charge_e": 1.32, "guest_Hirshfeld_moment_muB": 0.0, "segregation_energy_eV": -0.55}, "PBEsol": {"guest_Hirshfeld_moment_muB": 0.0}, "RPBE": {"guest_Hirshfeld_moment_muB": 0.0}}, {"form": "in place of Cu, 1.1 Å from the plane", "such_places_per_nm2": 3.61, "r²SCAN": {"site_without_the_guest": {"neighbours": "9 Cu at a mean 2.55 Å and 3 W at a mean 2.75 Å", "Voronoi_volume_A3": 12.4}, "guest_to_neighbours_A": {"Cu": [2.5, 2.55, 2.58, 2.58, 2.61, 2.61, 2.65, 2.7, 2.76], "W": [2.7, 2.77, 2.86]}, "guest_Voronoi_volume_A3": 13.2, "largest_move_of_the_host_A": 0.16, "guest_Bader_charge_e": 1.33, "guest_Hirshfeld_moment_muB": 0.0, "segregation_energy_eV": -0.54}}, {"form": "in place of Cu, 1.2 Å from the plane", "such_places_per_nm2": 3.61, "r²SCAN": {"site_without_the_guest": {"neighbours": "9 Cu at a mean 2.53 Å and 3 W at a mean 2.85 Å", "Voronoi_volume_A3": 12.2}, "guest_to_neighbours_A": {"Cu": [2.45, 2.56, 2.56, 2.58, 2.61, 2.61, 2.65, 2.67, 2.7], "W": [2.66, 2.72, 3.08]}, "guest_Voronoi_volume_A3": 13.1, "largest_move_of_the_host_A": 0.2, "guest_Bader_charge_e": 1.31, "guest_Hirshfeld_moment_muB": 0.0, "segregation_energy_eV": -0.5}}, {"form": "in place of Cu, 1.1 Å from the plane", "such_places_per_nm2": 3.61, "r²SCAN": {"site_without_the_guest": {"neighbours": "9 Cu at a mean 2.54 Å and 3 W at a mean 2.81 Å", "Voronoi_volume_A3": 12.2}, "guest_to_neighbours_A": {"Cu": [2.45, 2.57, 2.57, 2.58, 2.6, 2.6, 2.61, 2.73, 2.73], "W": [2.67, 2.7, 3.03]}, "guest_Voronoi_volume_A3": 13.1, "largest_move_of_the_host_A": 0.23, "guest_Bader_charge_e": 1.31, "guest_Hirshfeld_moment_muB": 0.0, "segregation_energy_eV": -0.48}}, {"form": "in place of Cu, 1.2 Å from the plane", "such_places_per_nm2": 3.61, "r²SCAN": {"site_without_the_guest": {"neighbours": "9 Cu at a mean 2.52 Å and 2 W at a mean 2.65 Å", "Voronoi_volume_A3": 12.1}, "guest_to_neighbours_A": {"Cu": [2.45, 2.5, 2.57, 2.59, 2.6, 2.6, 2.64, 2.66, 2.69], "W": [2.66, 2.67]}, "guest_Voronoi_volume_A3": 12.9, "largest_move_of_the_host_A": 0.21, "guest_Bader_charge_e": 1.3, "guest_Hirshfeld_moment_muB": 0.0, "segregation_energy_eV": -0.42}}, {"form": "in place of Cu, 3.1 Å from the plane", "such_places_per_nm2": 3.61, "r²SCAN": {"site_without_the_guest": {"neighbours": "12 Cu at a mean 2.54 Å", "Voronoi_volume_A3": 11.6}, "guest_to_neighbours_A": {"Cu": [2.55, 2.55, 2.56, 2.58, 2.58, 2.58, 2.58, 2.58, 2.59, 2.6, 2.61, 2.69]}, "guest_Voronoi_volume_A3": 12.2, "largest_move_of_the_host_A": 0.12, "guest_Bader_charge_e": 1.39, "guest_Hirshfeld_moment_muB": 0.0, "segregation_energy_eV": -0.17}}, {"form": "in place of Cu, 3.2 Å from the plane (the tightest site)", "such_places_per_nm2": 3.61, "r²SCAN": {"site_without_the_guest": {"neighbours": "12 Cu at a mean 2.53 Å", "Voronoi_volume_A3": 11.4}, "guest_to_neighbours_A": {"Cu": [2.53, 2.53, 2.56, 2.56, 2.56, 2.57, 2.57, 2.58, 2.58, 2.6, 2.61, 2.61]}, "guest_Voronoi_volume_A3": 12.0, "largest_move_of_the_host_A": 0.07, "guest_Bader_charge_e": 1.38, "guest_Hirshfeld_moment_muB": 0.0, "segregation_energy_eV": -0.06}}], "lowest_form": {"segregation_energy_eV": {"r²SCAN": -0.55, "PBEsol": -0.47, "RPBE": -0.58}, "agreement": "The methods agree on the sign. In r²SCAN, PBEsol and RPBE the interface binds the guest. They span 0.11 eV, or 19% of the largest."}, "cohesion": {"method": "The cell is parted between its two materials by 13 Å of vacuum, with a dipole correction, and relaxed. The change in the work of separation is the guest's energy on the faces less that in its lowest form at the interface (Rice and Wang's measure), so a positive one strengthens it and a negative one embrittles it. This is ideal brittle parting, with no plasticity, and it matters only as far as the guest gathers there. r²SCAN relaxed 4 of the potential's forms on the faces. The two materials stay joined at the cell's second interface.", "lab_check": "This sort missed its lab check, of the sign of a guest's effect on adhesion. With the guest in the lowest form that counted on either face, r²SCAN (in some cases r²SCAN+rVV10) had the right sign in 12 of 13 cases where it lowers a measured adhesion, and in 6 of 11 where it raises one (3 of 11 before we found values on oxides' faces unsound, and stopped counting them). With the guest kept on the wire's face those were 9 of 13 and 9 of 11. Most of the measurements are loose, and a bare face can be far more reactive than a real one.", "doubts": ["Some of these results are doubtful; see the notes after them."], "with_the_guest_on_the_face_of_the_wire": {"form": "in place of Cu, 2.0 Å beneath the outermost plane of the face of Cu", "r²SCAN": {"site_without_the_guest": {"neighbours": "12 Cu at a mean 2.52 Å", "Voronoi_volume_A3": 11.4}, "guest_to_neighbours_A": {"Cu": [2.53, 2.53, 2.53, 2.56, 2.57, 2.57, 2.57, 2.57, 2.57, 2.63, 2.64, 2.64]}, "guest_Voronoi_volume_A3": 12.1, "largest_move_of_the_host_A": 0.14, "guest_Bader_charge_e": 1.39, "guest_Hirshfeld_moment_muB": 0.0, "change_in_work_function_eV": -0.02, "segregation_energy_eV": -0.11}, "PBEsol": {"guest_Hirshfeld_moment_muB": 0.0}, "RPBE": {"guest_Hirshfeld_moment_muB": 0.0}, "change_in_work_of_separation_eV_per_guest": {"r²SCAN": 0.44, "PBEsol": 0.37, "RPBE": 0.48}, "at_this_coverage": {"r²SCAN": {"J_m2": 0.06, "percent_of_the_clean_work": 1.7}}, "agreement": "The methods agree on the sign. In r²SCAN, PBEsol and RPBE it raises the work of this parting, which isn't the easiest. They span 0.11 eV, or 23% of the largest."}, "with_the_guest_on_the_face_of_the_other_material": {"form": "added, 2.0 Å beyond the outermost plane of the face of W", "r²SCAN": {"guest_to_neighbours_A": {"W": [2.58, 2.58, 2.91, 2.91]}, "largest_move_of_the_host_A": 0.08, "guest_Bader_charge_e": 0.84, "guest_Hirshfeld_moment_muB": 1.23, "change_in_work_function_eV": -0.85, "segregation_energy_eV": -0.31}, "PBEsol": {"guest_Hirshfeld_moment_muB": 0.77}, "RPBE": {"guest_Hirshfeld_moment_muB": 1.0}, "change_in_work_of_separation_eV_per_guest": {"r²SCAN": 0.24, "PBEsol": 0.45}, "at_this_coverage": {"r²SCAN": {"J_m2": 0.03, "percent_of_the_clean_work": 0.9}}}, "notes_on_the_results": {"doubts": ["The clean Cu parts more easily within itself, so this isn't where the joint would break, and its own atoms may also gain by staying on the other face."]}}, "structure": {"about": "The lowest form at the interface, relaxed in r²SCAN, in Å, from the guest outwards. The interface is normal to z.", "cell": [[0.0, 8.758, 0.0], [-12.641, 0.0, 0.0], [0.0, 0.73, 21.605]], "atoms": "Ti 0.00 0.00 0.00; Cu -1.31 -2.13 -0.04; Cu 0.02 -1.32 -2.18; Cu 1.31 -2.20 0.00; Cu -2.58 0.28 -0.09; Cu 2.60 0.14 -0.07; Cu 1.31 2.26 -0.04; Cu -1.29 2.33 -0.06; W -0.13 1.43 2.25; Cu -1.24 0.94 -2.18; Cu 1.28 0.91 -2.18; W 1.49 -0.76 2.24; W -1.72 -0.78 2.23; Cu -2.48 -1.20 -2.13; Cu 2.50 -1.25 -2.14; W -0.12 -2.92 2.22; Cu 0.02 3.08 -2.14; W 3.02 1.41 2.19; Cu -3.79 -1.76 -0.05; W -3.28 1.39 2.21; Cu -1.23 -3.46 -2.14; Cu 3.82 -1.90 -0.09; Cu 1.27 -3.49 -2.13; Cu -0.01 -4.35 0.00; Cu -1.24 -0.49 -4.22; Cu 1.27 -0.50 -4.24; Cu -3.78 1.05 -2.11; Cu 3.78 1.00 -2.14; W 1.45 3.63 2.21; W -0.14 -0.78 4.47; Cu 0.02 1.69 -4.24; Cu 2.52 3.13 -2.16; Cu 3.83 2.47 -0.09; W -1.70 3.62 2.20; Cu -2.50 3.17 -2.14; Cu -3.80 2.61 -0.05; W 3.05 -2.98 2.20; Cu -2.56 -4.14 -0.08; W 1.46 1.41 4.47; W -3.30 -3.00 2.21; Cu 2.59 -4.26 -0.06; W -1.72 1.41 4.47; Cu 0.02 -2.71 -4.25; Cu -5.06 0.54 0.02; Cu 5.08 0.45 -0.02; W 4.61 -0.82 2.22; Cu -2.52 1.73 -4.21; Cu 2.54 1.71 -4.23; W -4.86 -0.83 2.23; W 3.03 -0.79 4.46; Cu -3.77 -3.33 -2.10; Cu 3.78 -3.38 -2.13; W 1.45 -2.97 4.46; Cu -2.50 -2.66 -4.19; Cu -5.04 -1.10 -2.08; Cu 5.05 -1.13 -2.10; Cu 2.53 -2.68 -4.21; W -3.29 -0.80 4.46; Cu -3.77 -0.44 -4.15; W -1.71 -2.98 4.46; Cu 3.79 -0.46 -4.18; W -0.13 3.60 4.46; Cu -1.24 3.89 -4.21; Cu 1.27 3.87 -4.22; W 4.62 3.56 2.22; Cu 0.01 0.24 -6.30; Cu -5.05 -3.83 0.02; Cu -5.05 3.28 -2.08; Cu 5.06 3.25 -2.11; Cu 5.07 -3.92 -0.03; W -4.87 3.54 2.24; W 3.03 3.59 4.45; Cu -6.32 -1.64 0.02; W 4.61 1.38 4.46; W -3.29 3.58 4.46; Cu -1.25 -1.94 -6.28; Cu 1.27 -1.95 -6.30; W 6.19 1.36 2.25; Cu -6.31 1.09 -2.08; Cu -2.52 0.28 -6.25; W -4.87 1.37 4.47; Cu -5.05 1.77 -4.14; Cu 2.54 0.26 -6.28; Cu 5.07 1.76 -4.15; Cu -1.25 2.44 -6.28; Cu -3.78 3.94 -4.16; W -0.14 1.41 6.72; Cu 1.28 2.43 -6.30; Cu 3.80 3.92 -4.19; Cu -6.32 2.75 0.02; W 1.45 -0.78 6.72; W -1.72 -0.79 6.73; Cu -5.04 -2.61 -4.13; Cu 5.06 -2.62 -4.15; W 4.61 -3.00 4.47; W 6.20 -3.02 2.24; W -4.87 -3.01 4.47; W -0.14 -2.97 6.71; Cu -6.31 -3.28 -2.08; W 3.03 1.40 6.72; Cu -3.79 -1.88 -6.21; Cu 0.01 -4.15 -6.31; Cu -6.31 -0.42 -4.13; Cu 3.81 -1.91 -6.24; W -3.30 1.39 6.73; W 6.19 -0.82 4.47; Cu -3.80 2.50 -6.22; Cu 3.82 2.48 -6.25; W 1.45 3.60 6.71; W -1.72 3.59 6.73; Cu -2.52 -4.10 -6.24; Cu 2.54 -4.12 -6.28; W 3.03 -2.98 6.72; Cu -5.05 0.32 -6.20; Cu 5.08 0.31 -6.21; W -3.30 -2.99 6.73; W 4.61 -0.81 6.73; W -4.88 -0.82 6.74; W 6.19 3.56 4.47; Cu 0.01 -1.27 -8.37; Cu -1.27 0.95 -8.33; Cu 1.28 0.92 -8.37; Cu -6.31 3.96 -4.14; Cu -2.54 -1.18 -8.29; Cu 2.56 -1.24 -8.33; W 4.60 3.57 6.73; Cu 0.01 3.11 -8.37; Cu -5.05 -4.06 -6.20; W -0.14 -0.76 8.94; Cu 5.07 -4.07 -6.21; Cu -6.31 -1.87 -6.20; W -4.88 3.56 6.74; Cu -1.27 -3.43 -8.33; Cu 1.28 -3.46 -8.37; W 1.44 1.43 8.94; Cu -3.81 1.07 -8.27; Cu 3.83 1.02 -8.29; Cu -6.31 2.51 -6.20; W -1.72 1.41 8.97; W 6.18 1.37 6.74; Cu -2.54 3.20 -8.30; Cu 2.56 3.14 -8.33; W 3.01 -0.78 8.97; W 1.44 -2.95 8.94; W -1.72 -2.97 8.97; W -3.30 -0.82 8.98; W 6.18 -3.01 6.74; W -0.14 3.62 8.94; Cu -3.81 -3.31 -8.27; Cu 3.83 -3.36 -8.29; Cu -5.06 -1.09 -8.28; Cu 5.10 -1.12 -8.27; W 3.01 3.60 8.97; W 4.59 1.37 8.98; W -3.30 3.56 8.98; Cu -5.06 3.30 -8.28; Cu 5.10 3.27 -8.27; W -4.88 1.35 8.98; Cu -6.30 1.11 -8.28; Cu -1.28 -0.63 -10.40; W 4.59 -3.00 8.98; Cu 0.00 1.45 -10.46; Cu 1.29 -0.74 -10.46; W -4.88 -3.03 8.98; Cu -2.53 1.72 -10.34; Cu 2.57 1.56 -10.40; Cu 0.00 -2.93 -10.46; Cu -6.30 -3.27 -8.27; W 6.18 -0.84 8.98; Cu -2.53 -2.66 -10.34; Cu -3.78 -0.30 -10.35; Cu 3.82 -0.47 -10.34; Cu 2.57 -2.82 -10.40; Cu -1.28 3.74 -10.40; Cu 1.29 3.64 -10.46; W 6.18 3.54 8.98; Cu 5.07 1.89 -10.35; Cu 3.82 3.91 -10.34; Cu -5.04 1.99 -10.39; Cu 5.07 -2.49 -10.35; Cu -5.04 -2.39 -10.39; Cu -3.78 -4.68 -10.35; Cu -6.31 -0.20 -10.39; Cu -6.31 -4.57 -10.39"}, "run_times": ["relaxations with the learned potential PET-MAD, which propose the guest's sites, 3 runs (108 to 184 atoms): 96 to 282 s each on 16 vCPUs (AMD EPYC, Intel Xeon).", "r²SCAN relaxation, 4 runs (108 to 109 atoms): 95 to 452 s each on 8 vCPUs (AMD EPYC).", "r²SCAN single point, with a search for lower electronic states, in the DFT code, 3 runs (108 to 184 atoms): 354 to 1,943 s each on 16 vCPUs (AMD EPYC, Intel Xeon).", "PBEsol stresses of the perfect crystal, for its lattice, in the DFT code (1 atoms): 4 s on 16 vCPUs (AMD EPYC).", "PBEsol single point, with a search for lower electronic states, in the DFT code, 2 runs (108 atoms): 319 to 601 s each on 8 vCPUs (AMD EPYC).", "RPBE stresses of the perfect crystal, for its lattice, in the DFT code (1 atoms): 5 s on 16 vCPUs (AMD EPYC).", "RPBE single point, with a search for lower electronic states, in the DFT code, 2 runs (108 atoms): 466 to 1,300 s each on 8 vCPUs (AMD EPYC).", "r²SCAN relaxation, 10 runs (184 atoms): 186 to 1,656 s each on 16 vCPUs (AMD EPYC, Intel Xeon, Intel Xeon Platinum 8375C).", "r²SCAN single point, with a search for lower electronic states, in the DFT code, 10 runs (184 to 185 atoms): 40 to 73 s each on one H100.", "PBEsol single point, with a search for lower electronic states, in the DFT code, 5 runs (184 to 185 atoms): 27 to 44 s each on one H100.", "PBEsol single point, with a search for lower electronic states, in the DFT code (184 atoms): 606 s on 16 vCPUs (AMD EPYC).", "RPBE single point, with a search for lower electronic states, in the DFT code, 5 runs (184 to 185 atoms): 31 to 41 s each on one H100.", "RPBE single point, with a search for lower electronic states, in the DFT code (184 atoms): 711 s on 16 vCPUs (AMD EPYC).", "r²SCAN relaxation, 5 runs (184 to 185 atoms): 18 to 53 s each on one H100.", "r²SCAN single point, with a search for lower electronic states, in the DFT code (184 atoms): 1,166 s on 32 vCPUs (AMD EPYC)."]}